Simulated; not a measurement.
{"formula": "Ca2GeO4", "space_group": "Fddd", "property": "band gap under pressure", "method": {"name": "r²SCAN, from cells of slightly less and more volume with the shape and atoms relaxed, at 0 K", "program": "dft", "known_error": "In our tests of r²SCAN on nine mostly stiff crystals without moments, the gap's dE/d ln V was on average 1.0 eV from the measured one and its dE/dP 7 meV per GPa, though a soft crystal's error per GPa can be many times that."}, "notes": ["The remaining notes are on the crystal's structure and ground state.", "The gap in r²SCAN is typically 20 to 30% too narrow, by our tests."], "structure": {"origin_choice": 2, "cell": {"a": 6.308, "b": 10.105, "c": 12.242}, "sites": [["Ca", "16f", 0.125, 0.4371, 0.125], ["Ge", "8a", 0.125, 0.125, 0.125], ["O", "32h", 0.0371, 0.2629, 0.447]], "relaxed_in": "r²SCAN", "starting_structure": "a calculated one from the Alexandria database"}, "values": {"gap_slope_with_pressure_meV_per_GPa": 39.4, "gap_slope_with_log_volume_eV": -3.95, "least_direct_gap_slope_with_log_volume_eV": -3.72, "hydrostatic_bulk_modulus_GPa": 100}, "ground_state": {"method": "r²SCAN", "program": "dft", "energy_above_hull_meV_per_atom": 26, "band_gap_eV": 4.32, "magnetic_order": "none"}, "notes_on_the_results": {"notes": ["With 2% less and more volume (steps of 0.02 in ln V), and the shape and atoms relaxed, the pressure changes by +2.10 and −1.91 GPa, which is a bulk modulus of 100 GPa. Each 1% of volume changes a by 0.35%, b by 0.40% and c by 0.25%.", "The r²SCAN gap changes by +80 meV when squeezed and by −78 meV when stretched, so dE/d ln V is −3.95 eV and dE/dP is 39.4 meV per GPa.", "The least direct gap changes by +75 meV when squeezed and by −74 meV when stretched, so its dE/d ln V is −3.72 eV and its dE/dP is 37.0 meV per GPa.", "The remaining notes are on the crystal's structure and ground state.", "The crystal lies 26 meV per atom above another structure of this formula, a measured one (COD 2104154) in space group Pnma."]}, "run_times": {"this_property": ["r²SCAN relaxation in a fixed cell, 6 runs (14 atoms, 180 k-points): from 7 s (1 step) to 10 s (3 steps) on 16 vCPUs (AMD EPYC), summing to 53 s.", "r²SCAN single point with band energies, 3 runs (14 atoms, bands at 52 k-points): from 13 s (45 k-points) to 15 s (48 k-points) on 4 vCPUs (AMD EPYC), summing to 42 s.", "Together these used 17 vCPU-minutes."]}}